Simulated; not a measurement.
{"formula": "RbCr5S8", "space_group": "C2/m", "property": "refractive index and optical absorption", "method": {"name": "r²SCAN by independent particles, moved to HSE06's gap, without excitons, local fields, phonons or spin–orbit coupling", "program": "dft", "known_error": "We have no test on magnets, and in our tests on 54 other crystals with direct gaps over 1.2 eV, it missed the refractive index measured below the gap by 3% on average."}, "notes": ["In a magnet one shift for all transitions is crude, and those within an ion's own shell, which colour many such crystals, are missing.", "HSE06 can open a false gap in a magnetic chalcogenide, pnictide or intermetallic compound of V, Cr, Fe, Co or Ni that is really a metal, or make a real gap far too wide: in one of our tests three times the measured one.", "The onsets share the error of HSE06's gap. In our tests on 44 magnetic insulators of 3d metals, HSE06 missed the measured gap, mostly an edge of absorption, by 0.7 eV on average, and was usually too wide.", "The remaining notes are on the crystal's structure and ground state.", "r²SCAN can choose the wrong magnetic order, or give one to a crystal that really has none."], "caution": "Some of these results are doubtful; see the notes after them.", "values": {"refractive_index_at_long_wavelengths": 2.84, "electronic_permittivity": 8.07, "refractive_index_at_589_nm": 3.34, "refractive_index_at_589_nm_by_polarisation": {"at 17° from a": 3.28, "at 32° from c": 3.32, "along b": 3.42}, "birefringence_at_long_wavelengths": 0.143, "birefringence_at_589_nm": 0.148, "abbe_number": null, "onset_of_direct_absorption_at_1_per_μm_eV": 2.2, "onset_above_band_gap_eV": 0.16, "onset_of_direct_absorption_at_10_per_μm_eV": 2.48, "direct_absorption_at_589_nm_per_μm": 0.63, "efficiency_of_an_ideal_solar_cell_0.5_μm_thick_by_direct_absorption_percent": 18.4}, "structure": {"cell": {"a": 18.008, "b": 3.501, "c": 8.736, "beta": 105.38}, "sites": [["Rb", "2a", 0, 0, 0], ["Cr", "2d", 0, 0.5, 0.5], ["Cr", "4i", 0.1607, 0, 0.481], ["Cr", "4i", 0.2051, 0, 0.8331], ["S", "4i", 0.0761, 0, 0.6496], ["S", "4i", 0.2605, 0, 0.3414], ["S", "4i", 0.3281, 0, 0.015], ["S", "4i", 0.4126, 0, 0.6665]], "relaxed_in": "r²SCAN", "starting_structure": "a measured one from the Crystallography Open Database"}, "ground_state": {"method": "r²SCAN", "program": "dft", "energy_above_hull_meV_per_atom": 0, "magnetic_order": "antiferromagnetic"}, "notes_on_the_results": {"notes": ["Every transition is moved up by 0.82 eV, which makes the least direct gap 2.04 eV, as in HSE06. That is also its band gap.", "The transition across r²SCAN's least direct gap is weak: its Kane energy 2|p|²/m is 0.09 eV, as a mean over polarisations. The first transition at that point whose mean Kane energy is 1 eV or more lies 0.92 eV higher.", "Some polarisation reaches 1 per μm at 2.06 eV, and at 2.28 eV all of them do, a spread of 0.22 eV. The first polarisation lies at 17° from a and the last at 52° from c, 70° apart.", "Up to 9 eV, the mean ε₂, smoothed, has peaks of 8.7 at 3.0 eV, 8.4 at 3.8 eV and 9.0 at 5.0 eV.", "Light of 589 nm lies above the direct gap, so the index there is the real part of a complex one, which we haven't tested and which can change fast with the wavelength. The mean index rises by 0.6280 from 656 to 486 nm, for an Abbe number of 3.7, which doesn't count, since the crystal absorbs at or near those wavelengths.", "Sunlight (AM1.5G) offers 13.8 mA/cm² above the band gap of 2.04 eV, of which a film 500 nm thick on a mirror, with no reflection at its front, absorbs 11.5. With only the radiative loss of a perfect absorber with that gap, a film's efficiency would be 18.4%.", "The remaining notes are on the crystal's structure and ground state.", "Without a U, the gap in r²SCAN of a compound with moments on an open d shell can be several times too narrow."]}, "run_times": {"this_property": ["HSE06 single point with band energies (28 atoms, 24 k-points, bands at 3 k-points, spin-polarised): 1.8 min on 32 vCPUs (Intel Xeon).", "r²SCAN single point with independent-particle optics, 2 runs (28 atoms, 96 k-points, spin-polarised): 1.9 min (1 k-point for the optics, 89 empty bands) and 70 min (154 empty bands) on 16 vCPUs (AMD EPYC).", "Together these used 20 vCPU-hours."]}}